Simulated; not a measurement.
{"formula": "Mn3Cr3W2O16", "space_group": "P1", "property": "electric field gradients and quadrupole couplings", "method": {"name": "r²SCAN+U (U = 1.7 eV on Mn, 1 eV on Cr and 3 eV on W)", "program": "dft", "known_error": "In our tests on 74 crystals, none a known magnet or with a U, 83 quadrupole couplings lay typically 10% from the measured ones, but small ones can be far off, and in four salts with nearly degenerate d orbitals Fe's Mössbauer splittings were mostly 1.6 to 3 times too large."}, "notes": ["The gradients are for atoms at rest. Vzz is the tensor's principal value of largest size. A coupling is the size of eQVzz/h, for the isotope's tabulated quadrupole moment Q (Stone, IAEA, INDC(NDS)-0833, 2021). A site's number counts its element's sites in the structure's order.", "Spin–orbit coupling is left out, which can move the gradients at and beside W. In our tests it moved some heavy elements' by next to nothing, and Bi's in Bi₂Se₃ by over half.", "We haven't compared a gradient at W1 and W2 with measurement, so the known error doesn't cover it.", "The gradients are those of the magnetic state, whose order, uneven filling of the orbitals or slight distortion can give a site a gradient or an asymmetry that the structure's symmetry forbids. Where it makes a site's atoms differ, the largest is given. An NQR line leaves out the hyperfine field of that order, which would split it.", "The remaining notes are on the crystal's structure and ground state.", "In our tests on oxides, the gap in r²SCAN with a U missed measured ones by 0.5 eV on average, and was about as often too wide as too narrow.", "r²SCAN+U can choose the wrong magnetic order, or give one to a crystal that really has none."], "caution": "Some of these results are doubtful; see the notes after them.", "structure": {"cell": {"a": 5.834, "b": 5.835, "c": 9.056, "alpha": 89.97, "beta": 91.02, "gamma": 119.3}, "sites": [["Mn", "1a", 0, 0, 0], ["Mn", "1a", 0.1641, 0.328, 0.5003], ["Mn", "1a", 0.6606, 0.8308, 0.4928], ["Cr", "1a", 0.4874, 0.9975, -0.0012], ["Cr", "1a", 0.6552, 0.3315, 0.4991], ["Cr", "1a", 0.9924, 0.5002, 0.9955], ["W", "1a", 0.1593, 0.821, 0.2776], ["W", "1a", 0.4894, 0.5019, 0.78], ["O", "1a", -0.0034, 0.51, 0.383], ["O", "1a", 0.0236, 1.0067, 0.3755], ["O", "1a", 0.15, 0.835, 0.8929], ["O", "1a", 0.1718, 0.3289, 0.885], ["O", "1a", 0.2983, 0.1203, 0.1232], ["O", "1a", 0.3028, 0.69, 0.1281], ["O", "1a", 0.308, 0.6072, 0.6344], ["O", "1a", 0.3414, 0.2031, 0.6205], ["O", "1a", 0.4814, -0.0065, 0.3777], ["O", "1a", 0.4793, 0.4995, 0.3961], ["O", "1a", 0.6428, 0.3299, 0.8785], ["O", "1a", 0.6497, 0.8168, 0.8812], ["O", "1a", 0.7666, 0.6348, 0.6318], ["O", "1a", 0.8337, 0.1575, 0.5906], ["O", "1a", 0.833, 0.1636, 0.0936], ["O", "1a", 0.8727, 0.6979, 0.1235]], "relaxed_in": "r²SCAN+U (U = 1.7 eV on Mn, 1 eV on Cr and 3 eV on W)", "starting_structure": "a calculated one from the Materials Project"}, "values": {"sites": {"Mn1": {"Vzz_1e21_V_per_m2": -7.87, "asymmetry": 0.2, "Vzz_axis": "towards a neighbouring O", "isotope": "55Mn", "quadrupole_coupling_size_MHz": 62.8, "highest_NQR_line_MHz": 18.7}, "Mn2": {"Vzz_1e21_V_per_m2": -5.07, "asymmetry": 0.67, "Vzz_axis": "towards a neighbouring O", "isotope": "55Mn", "quadrupole_coupling_size_MHz": 40.5, "highest_NQR_line_MHz": 11.3}, "Mn3": {"Vzz_1e21_V_per_m2": -2.41, "asymmetry": 0.76, "Vzz_axis": "at 38° to its shortest bond (to O)", "isotope": "55Mn", "quadrupole_coupling_size_MHz": 19.2, "highest_NQR_line_MHz": 5.29}, "Cr1": {"Vzz_1e21_V_per_m2": -5.21, "asymmetry": 0.21, "isotope": "53Cr", "quadrupole_coupling_size_MHz": 18.9, "highest_NQR_line_MHz": 9.52}, "Cr2": {"Vzz_1e21_V_per_m2": -4.13, "asymmetry": 0.33, "isotope": "53Cr", "quadrupole_coupling_size_MHz": 15.0, "highest_NQR_line_MHz": 7.62}, "Cr3": {"Vzz_1e21_V_per_m2": -6.18, "asymmetry": 0.16, "isotope": "53Cr", "quadrupole_coupling_size_MHz": 22.4, "highest_NQR_line_MHz": 11.3}, "W1": {"Vzz_1e21_V_per_m2": -17.3, "asymmetry": 0.3}, "W2": {"Vzz_1e21_V_per_m2": -14.7, "asymmetry": 0.92}, "O1": {"Vzz_1e21_V_per_m2": -4.41, "asymmetry": 0.62, "isotope": "17O", "quadrupole_coupling_size_MHz": 2.73, "highest_NQR_line_MHz": 0.77}, "O2": {"Vzz_1e21_V_per_m2": -5.12, "asymmetry": 0.58, "isotope": "17O", "quadrupole_coupling_size_MHz": 3.17, "highest_NQR_line_MHz": 0.898}, "O3": {"Vzz_1e21_V_per_m2": 4.34, "asymmetry": 0.85, "isotope": "17O", "quadrupole_coupling_size_MHz": 2.68, "highest_NQR_line_MHz": 0.728}, "O4": {"Vzz_1e21_V_per_m2": -5.52, "asymmetry": 0.45, "isotope": "17O", "quadrupole_coupling_size_MHz": 3.42, "highest_NQR_line_MHz": 0.99}, "O5": {"Vzz_1e21_V_per_m2": 6.92, "asymmetry": 0.63, "isotope": "17O", "quadrupole_coupling_size_MHz": 4.28, "highest_NQR_line_MHz": 1.21}, "O6": {"Vzz_1e21_V_per_m2": -2.47, "asymmetry": 0.69, "isotope": "17O", "quadrupole_coupling_size_MHz": 1.53, "highest_NQR_line_MHz": 0.426}, "O7": {"Vzz_1e21_V_per_m2": 6.41, "asymmetry": 0.59, "isotope": "17O", "quadrupole_coupling_size_MHz": 3.97, "highest_NQR_line_MHz": 1.12}, "O8": {"Vzz_1e21_V_per_m2": 6.78, "asymmetry": 0.58, "isotope": "17O", "quadrupole_coupling_size_MHz": 4.2, "highest_NQR_line_MHz": 1.19}, "O9": {"Vzz_1e21_V_per_m2": -4.45, "asymmetry": 0.66, "isotope": "17O", "quadrupole_coupling_size_MHz": 2.75, "highest_NQR_line_MHz": 0.771}, "O10": {"Vzz_1e21_V_per_m2": -4.21, "asymmetry": 0.98, "isotope": "17O", "quadrupole_coupling_size_MHz": 2.61, "highest_NQR_line_MHz": 0.692}, "O11": {"Vzz_1e21_V_per_m2": -4.01, "asymmetry": 0.59, "isotope": "17O", "quadrupole_coupling_size_MHz": 2.48, "highest_NQR_line_MHz": 0.703}, "O12": {"Vzz_1e21_V_per_m2": -3.92, "asymmetry": 0.57, "isotope": "17O", "quadrupole_coupling_size_MHz": 2.43, "highest_NQR_line_MHz": 0.689}, "O13": {"Vzz_1e21_V_per_m2": -3.57, "asymmetry": 0.22, "isotope": "17O", "quadrupole_coupling_size_MHz": 2.21, "highest_NQR_line_MHz": 0.656}, "O14": {"Vzz_1e21_V_per_m2": -5.17, "asymmetry": 0.61, "isotope": "17O", "quadrupole_coupling_size_MHz": 3.2, "highest_NQR_line_MHz": 0.902}, "O15": {"Vzz_1e21_V_per_m2": -4.68, "asymmetry": 0.96, "isotope": "17O", "quadrupole_coupling_size_MHz": 2.9, "highest_NQR_line_MHz": 0.771}, "O16": {"Vzz_1e21_V_per_m2": 4.8, "asymmetry": 0.72, "isotope": "17O", "quadrupole_coupling_size_MHz": 2.97, "highest_NQR_line_MHz": 0.822}}}, "ground_state": {"method": "r²SCAN+U", "program": "dft", "energy_above_hull_meV_per_atom": 100, "magnetic_order": "ferromagnetic", "kind_of_order_is_decided_in_this_method": false}, "notes_on_the_results": {"notes": ["By Löwdin's projections, Mn1's d orbitals hold 4.98 electrons, and dxy + dx²−y² − (dxz + dyz)/2 − dz² is −0.07, with z along the axis of Vzz; Mn2's d orbitals hold 4.97 electrons, and dxy + dx²−y² − (dxz + dyz)/2 − dz² is −0.03, with z along the axis of Vzz; Mn3's d orbitals hold 5.04 electrons, and dxy + dx²−y² − (dxz + dyz)/2 − dz² is +0.07, with z along the axis of Vzz. These counts move charge from anions to cations, so they compare only between sites with like neighbours, and to about 0.03 electron. A positive imbalance makes Vzz more positive, but uneven p orbitals, which aren't counted, often outweigh it.", "Where the asymmetry is near 1, Vzz's sign and axis say little.", "The remaining notes are on the crystal's structure and ground state.", "The magnetic order is undecided, since the lowest states are too close to rank with confidence.", "The gap depends on the order: in r²SCAN+U and on the same k-points, another state, with opposed spins and no net moment, has a gap that is 0.37 eV wider.", "The electrons with a U may settle in several states, and this is the lowest that a search found in this cell."]}, "run_times": {"this_property": ["r²SCAN+U single point with electric field gradients (24 atoms, 192 k-points, spin-polarised): 3.8 min on 16 vCPUs (AMD EPYC).", "r²SCAN+U single point (24 atoms, 192 k-points, spin-polarised): 4.3 min on 16 vCPUs (AMD EPYC).", "Together these used 2.1 vCPU-hours."]}}